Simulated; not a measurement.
{"formula": "CeAgCd2", "space_group": "Fm-3m", "property": "magnetic ground state among collinear orders", "method": {"name": "r²SCAN", "program": "dft", "known_error": "On compounds of Ce, Yb and the actinides in our tests, it told rightly whether a magnet has a net moment or is an antiferromagnet in 29 of 41, and gave moments to 30 of 43 that have no magnetic order."}, "notes": ["The moments are spins alone, and a site's is that within a sphere whose radius is about 0.4 of its atom's shortest bond.", "A real form can lie above another if it is made at high pressure or temperature. DFT can also misrank two forms, as r²SCAN puts rutile above anatase, and hcp Co above bcc.", "r²SCAN leaves the 4f electron of trivalent Ce at the Fermi level, which can make an insulator a metal. A partly filled 4f shell has several states in r²SCAN, and a calculation can end in one that is up to 0.1 eV per atom above the lowest.", "r²SCAN can give a metal moments that are too large, or that the real one lacks, and can choose the wrong order.", "The moment on Ce is the spin alone, without the orbital moment, which opposes the spin and is usually larger."], "caution": "Some of these results are doubtful; see the notes after them.", "values": {"magnetic_order": "antiferromagnetic", "kind_of_order_is_decided_in_this_method": false, "net_moment_μB_per_formula_unit": 0.0, "site_moments_μB": {"Ce": [1.02, -1.02]}, "list_of_orders": [{"order": "the ground state's order (spins opposed in 2/3 of the Ce–Ce pairs at 5.09 Å and 1/3 at 7.21 Å)", "energy_meV_per_magnetic_atom": -0.6}, {"order": "parallel spins", "energy_meV_per_magnetic_atom": 0}, {"order": "spins opposed in half of the Ce–Ce pairs at 5.09 Å and all at 7.21 Å", "energy_meV_per_magnetic_atom": 0.1}, {"order": "spins opposed in half of the Ce–Ce pairs at 5.09 Å and 2/3 at 7.21 Å", "energy_meV_per_magnetic_atom": 67}]}, "structure": {"cell": {"a": 7.205}, "sites": [["Ce", "4a", 0, 0, 0], ["Ag", "4b", 0.5, 0.5, 0.5], ["Cd", "8c", 0.25, 0.25, 0.25]], "relaxed_in": "r²SCAN", "starting_structure": "a calculated one from the Materials Project"}, "ground_state": {"method": "r²SCAN", "program": "dft", "energy_above_hull_meV_per_atom": 65}, "notes_on_the_results": {"notes": ["By their coarse meshes of k-points, the list's energies can be several meV off.", "The crystal lies 65 meV per atom above another structure of this formula, one from Alexandria in space group Cmcm.", "The magnetic order is undecided, since the lowest states are too close to rank with confidence. One of them has a net moment of 1.1 μB per formula unit, and the values are for another. Spins are opposed in 2/3 of the Ce–Ce pairs at 5.09 Å and in 1/3 at 7.21 Å.", "This is the lowest state found from seven collinear starts. The list's distances and energies, per Ce, are from rougher runs with fewer k-points, on the structure relaxed from parallel spins. With the full k-points, and relaxed only where that promised a gain, this state lies 0.7 meV per Ce below parallel spins. Relaxing this order promised next to no gain, so its structure is the one to which the parallel start relaxed. The list leaves out further states, from +172 up."]}}